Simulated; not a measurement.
{"formula": "Ba2Sn", "space_group": "Fm-3m", "property": "Mössbauer parameters", "of": {"nucleus": "119Sn"}, "method": {"name": "r²SCAN", "program": "dft", "known_error": "In our tests its isomer shifts missed 27 measured ones by 0.12 mm/s on average, and its splittings were typically a quarter off, and too large for tin(II)."}, "notes": ["The parameters are for atoms at rest. Velocities are for the γ ray of 23.87 keV.", "The isomer shift is against CaSnO₃ or SnO₂, from the density at the nucleus by a straight line that is fitted to the measured shifts of 27 sites. How well it ranks similar crystals hasn't been tested.", "The values leave out spin–orbit coupling."], "caution": "The crystal's structure or ground state is in some doubt; see the notes after the results.", "structure": {"cell": {"a": 8.425}, "sites": [["Ba", "8c", 0.25, 0.25, 0.25], ["Sn", "4a", 0, 0, 0]], "relaxed_in": "r²SCAN", "starting_structure": "a calculated one from the Alexandria database"}, "values": {"sites": {"Sn": {"isomer_shift_mm_per_s": 1.85, "quadrupole_splitting_mm_per_s": 0}}}, "ground_state": {"method": "r²SCAN", "program": "dft", "energy_above_hull_meV_per_atom": 44, "magnetic_order": "none"}, "notes_on_the_results": {"notes": ["By Löwdin's projections, Sn's valence shell holds 1.40 s and 3.45 p electrons. These counts move charge from anions to cations, so they compare only between sites with like neighbours, and to about 0.03 electron. In a few test crystals an s electron was worth about +3.6 mm/s of shift, and a p electron −0.4.", "The remaining notes are on the crystal's structure and ground state.", "The crystal lies 44 meV per atom above another structure of this formula, one from the Materials Project in space group Pnma.", "In r²SCAN, a gap as narrow as this crystal's is often half the real one, or less."]}, "run_times": {"this_property": ["r²SCAN single point with electric field gradients (3 atoms, 7×7×7 k-mesh): 4 s on 4 vCPUs (AMD EPYC).", "r²SCAN single point (3 atoms, 7×7×7 k-mesh): 4 s on 4 vCPUs (AMD EPYC).", "Together these used 32 vCPU-seconds."]}}